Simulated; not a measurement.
{"material": "amorphous SiO₂/largely crystalline HfO₂ with an oxide layer of 50% Ti and 50% U", "family": "dipole layers between amorphous silica and largely crystalline hafnia", "design": {"dopant": "U", "codopant": "Ti", "share": 50}, "added_cations_1e14_per_cm2": {"Ti": 3.63, "U": 3.63}, "method": "Learned potentials made this structure. NEP89 quenched the two films, and PET-MAD relaxed them, and then, with every mass set to 25 u, melted the middle of the stack at 5000 K, held it at 3200 K for 4.5 ps, cooled it to 1400 K in 9 ps and then to 100 K, and relaxed it. r²SCAN at 500 eV (PAW, Γ point, dipole correction) then relaxed it for up to 12 steps, towards 0.12 eV/Å. Atoms tagged 0 stayed where the potentials put them, and those tagged 2 moved as one body. The undoped stacks' and crystalline oxides' values were calculated beforehand in the DFT code, with the same PAW files. A threshold shift is the vacuum step of a blank, which is the same stack with a layer of HfO₂, less this stack's.", "check_against_measurements": "This method missed its check: for six elements, differences between mean shifts were 0.32 V off, where 0.25 was allowed and predicting no change gives 0.44. That supports a large change's direction, and not its size. The other quantities are unchecked. Measured with Ti alone, in other stacks: about +0.25 V for 1 nm of its oxide (Maeng et al., Applied Physics Letters 96, 082905, 2010). No measured shift was compared for U.", "limits": "There is no silicon channel, gate metal or fixed charge, and the layer was put at the interface by hand. The potentials have no explicit long-range electrostatics. PET-MAD's energies favour large dipoles more than r²SCAN's do, so it probably exaggerates differences between layers. The slab's free faces can set its gap. The melt's height is fixed by an assumed volume for each oxide, which the added thickness mostly repeats.", "note": "This is one small glass. Its step scatters from glass to glass by 0.6 to 1.2 V, depending on the layer, so only the mean of many is a prediction. A state's shares are as the DFT code divides it among the atoms, and another division would give other shares.", "zero_of_the_shifts": "The blank only adds HfO₂ to HfO₂, which should shift nothing, yet its vacuum step lies 0.26 ± 0.05 V from that of the stack with no layer, for an unknown cause. So the zero of these shifts is unsure by about that much, and those from the blank were mostly more negative than the measured ones. This layer's mean shift is negative from the blank and positive from the stack with no layer, so the calculation doesn't show which way it moves a threshold.", "threshold_shift_of_all_cells_V": {"mean": -0.193, "standard_error": 0.068, "cells": 116, "mean_from_the_stack_with_no_layer": 0.072}, "r2SCAN": {"vacuum_step_hafnia_less_silica_eV": -0.826, "slab_gap_eV": 0.872, "highest_filled_state_shares": {"O": 0.96, "Si": 0.0, "Hf": 0.04, "U": 0.0, "Ti": 0.0}, "lowest_empty_state_shares": {"O": 0.11, "Si": 0.0, "Hf": 0.0, "U": 0.89, "Ti": 0.0}, "threshold_shift_V": -0.345, "largest_force_left_eV_per_angstrom": 0.097, "dopants": {"Ti": {"effective_coordination_number": 4.13, "oxygen_bond_angstrom": 1.877, "share_of_its_oxygens_on_Si": 0.21, "share_of_its_oxygens_on_Hf": 0.68}, "U": {"effective_coordination_number": 4.25, "oxygen_bond_angstrom": 2.0, "share_of_its_oxygens_on_Si": 0.32, "share_of_its_oxygens_on_Hf": 0.42}}, "Si_O_Si_bridges": 41, "oxygens_on_one_Si": 14, "O_O_bonds": 0}, "structure_from_the_learned_potentials": {"cell_angstrom": [10.5, 10.5, 30.0], "elements": "O O O O O Si Si O O O O O O O Si O O Si O O O Si Si Si Si O O Si O O O Si O Si O O O O O O O Si O O O Si O Si O O Si Si O O Si O Si O O Si Si O O O Si O Si O O Si O Si Hf Hf Hf Hf Hf O O O O Hf O O Hf O Hf Hf Hf O O O O Hf O Hf O O O O O O O O O O O O O O O Hf Hf O Hf O Hf O O O Hf O Hf O O O O Hf O Hf O Hf Hf Hf O O O O O O O O O Hf O O O O O U O O O O O O O U O O O O U Ti Ti O O Ti U Ti O O", "tags": "1110111100111110000111101000101100000110110110000100000100101100011000012121212121222121221112221112222122112112122122121111221111112122122122111111111111111111111111111111", "positions_angstrom": [[5.052, 7.6, 11.442], [2.54, 7.881, 10.765], [2.106, 4.747, 10.228], [6.349, 4.383, 5.906], [7.104, 8.79, 9.623], [3.568, 7.897, 12.048], [1.88, 3.675, 11.422], [5.478, 4.965, 11.386], [3.03, 7.819, 6.259], [0.044, 4.913, 8.637], [10.436, 0.321, 10.054], [4.872, 9.612, 18.323], [8.262, 1.363, 11.76], [7.939, 3.743, 12.263], [2.887, 6.601, 14.636], [4.617, 9.996, 6.427], [5.6, 1.878, 5.913], [1.66, 4.864, 8.693], [2.139, 3.711, 7.661], [1.965, 7.92, 14.972], [7.558, 6.841, 11.343], [8.13, 2.79, 10.966], [2.486, 8.966, 9.56], [7.954, 4.515, 6.171], [6.022, 6.407, 10.904], [3.749, 8.804, 8.608], [10.024, 2.492, 7.592], [2.183, 3.877, 6.04], [6.965, 2.747, 9.84], [4.959, 3.397, 7.986], [6.713, 0.866, 16.831], [1.301, 0.739, 10.86], [3.728, 3.622, 5.61], [8.817, 10.15, 6.307], [9.662, 0.844, 5.575], [1.021, 2.878, 5.445], [1.15, 9.013, 8.605], [5.552, 2.798, 12.926], [6.166, 6.407, 9.283], [2.187, 6.271, 8.098], [1.629, 2.283, 10.651], [4.746, 3.554, 11.746], [5.723, 0.973, 8.385], [9.57, 8.344, 10.015], [2.555, 10.433, 10.253], [6.803, 7.678, 8.458], [1.872, 5.429, 5.632], [10.202, 9.527, 9.089], [5.679, 7.827, 7.289], [0.705, 3.841, 12.506], [5.149, 3.364, 6.358], [10.038, 2.383, 5.964], [9.385, 9.998, 7.808], [8.171, 4.303, 7.786], [5.798, 0.552, 6.803], [4.552, 2.597, 10.424], [9.48, 3.697, 8.534], [8.848, 3.365, 5.425], [9.284, 2.559, 16.928], [4.233, 8.568, 7.094], [8.147, 8.251, 10.792], [9.386, 3.196, 10.058], [7.244, 10.468, 6.424], [8.555, 5.945, 5.654], [9.135, 7.288, 6.374], [3.244, 3.749, 12.302], [5.538, 2.409, 9.152], [8.223, 7.359, 7.732], [0.26, 7.228, 6.551], [1.817, 6.752, 6.587], [8.934, 8.699, 5.572], [7.146, 10.47, 15.57], [0.907, 1.416, 24.139], [4.487, 4.836, 20.43], [3.502, 3.166, 23.054], [10.154, 9.344, 17.398], [8.75, 6.666, 23.031], [1.391, 3.122, 16.503], [2.385, 4.915, 22.759], [5.714, 6.295, 19.43], [7.63, 4.917, 22.746], [2.996, 9.54, 17.441], [4.872, 3.17, 24.528], [7.315, 10.16, 24.564], [6.167, 1.414, 24.15], [8.541, 0.248, 20.821], [3.503, 6.668, 23.052], [4.801, 6.01, 17.471], [8.748, 10.166, 23.03], [2.059, 3.164, 24.575], [4.084, 6.342, 15.678], [9.69, 1.745, 14.06], [8.775, 6.459, 20.673], [6.167, 4.916, 24.148], [10.117, 3.166, 24.506], [0.911, 4.913, 24.141], [1.243, 8.405, 18.21], [5.472, 0.928, 19.947], [0.961, 0.329, 12.39], [4.912, 1.422, 22.569], [4.912, 8.416, 22.567], [7.316, 6.666, 24.562], [2.058, 6.666, 24.568], [3.544, 9.868, 20.879], [7.631, 8.415, 22.744], [10.159, 1.419, 22.549], [8.202, 8.677, 18.031], [7.258, 3.482, 15.158], [10.16, 8.42, 22.551], [8.168, 7.13, 14.462], [6.347, 9.054, 15.574], [6.168, 8.413, 24.146], [7.61, 6.936, 19.14], [7.315, 3.167, 24.564], [0.911, 8.417, 24.139], [2.768, 0.972, 18.292], [3.5, 10.169, 23.051], [4.871, 10.169, 24.523], [3.404, 5.072, 18.662], [2.056, 10.167, 24.572], [0.867, 1.777, 17.822], [1.141, 6.047, 20.443], [3.196, 1.219, 20.245], [3.459, 3.119, 20.892], [10.118, 6.667, 24.505], [4.871, 6.668, 24.528], [8.85, 3.029, 20.955], [4.652, 8.302, 20.165], [1.779, 5.434, 14.764], [2.086, 10.004, 14.243], [6.138, 3.767, 20.446], [10.016, 4.887, 19.951], [8.748, 3.167, 23.031], [6.893, 2.051, 20.779], [2.384, 1.418, 22.756], [10.159, 4.914, 22.553], [3.602, 7.581, 18.289], [2.386, 8.42, 22.758], [4.91, 4.921, 22.568], [1.043, 0.008, 16.502], [10.115, 10.172, 24.505], [7.631, 1.415, 22.753], [0.05, 9.247, 14.071], [6.697, 10.343, 18.707], [0.484, 5.572, 18.165], [7.189, 0.772, 14.161], [7.606, 1.81, 18.931], [3.314, 9.27, 12.871], [3.484, 9.982, 15.651], [7.603, 3.277, 17.291], [9.978, 0.438, 18.592], [1.237, 0.937, 20.44], [9.815, 7.468, 16.303], [5.873, 4.085, 17.475], [0.076, 6.683, 12.728], [9.932, 4.632, 14.834], [8.382, 4.985, 18.568], [0.876, 3.352, 14.56], [3.35, 6.67, 13.088], [6.746, 6.709, 17.079], [1.969, 1.765, 14.294], [3.721, 6.685, 20.954], [9.302, 0.116, 13.146], [7.701, 7.88, 16.008], [9.974, 1.394, 20.454], [8.365, 9.155, 12.135], [6.607, 8.644, 20.003], [7.216, 2.677, 13.601], [10.294, 6.86, 14.477], [1.804, 6.458, 18.871], [8.675, 9.854, 15.752], [0.211, 2.978, 19.317]]}, "structure_after_r2SCAN": {"cell_angstrom": [10.5, 10.5, 30.0], "elements": "O O O O O Si Si O O O O O O O Si O O Si O O O Si Si Si Si O O Si O O O Si O Si O O O O O O O Si O O O Si O Si O O Si Si O O Si O Si O O Si Si O O O Si O Si O O Si O Si Hf Hf Hf Hf Hf O O O O Hf O O Hf O Hf Hf Hf O O O O Hf O Hf O O O O O O O O O O O O O O O Hf Hf O Hf O Hf O O O Hf O Hf O O O O Hf O Hf O Hf Hf Hf O O O O O O O O O Hf O O O O O U O O O O O O O U O O O O U Ti Ti O O Ti U Ti O O", "tags": "1110111100111110000111101000101100000110110110000100000100101100011000012121212121222121221112221112222122112112122122121111221111112122122122111111111111111111111111111111", "positions_angstrom": [[5.022, 7.593, 11.481], [2.521, 7.875, 10.744], [2.091, 4.739, 10.231], [6.349, 4.383, 5.906], [7.09, 8.798, 9.62], [3.519, 7.882, 12.043], [1.852, 3.694, 11.444], [5.452, 4.973, 11.369], [3.03, 7.819, 6.259], [0.044, 4.913, 8.637], [10.437, 0.357, 9.988], [4.63, 9.818, 18.343], [8.333, 1.303, 11.657], [7.928, 3.708, 12.259], [2.715, 6.629, 14.592], [4.617, 9.996, 6.427], [5.6, 1.878, 5.913], [1.66, 4.864, 8.693], [2.139, 3.711, 7.661], [1.772, 7.952, 14.864], [7.536, 6.856, 11.343], [8.12, 2.775, 10.954], [2.482, 8.977, 9.558], [7.954, 4.515, 6.171], [6.0, 6.419, 10.908], [3.749, 8.804, 8.608], [10.024, 2.492, 7.592], [2.183, 3.877, 6.04], [6.939, 2.74, 9.858], [4.959, 3.397, 7.986], [6.506, 0.988, 16.805], [1.254, 0.742, 10.857], [3.728, 3.622, 5.61], [8.817, 10.15, 6.307], [9.662, 0.844, 5.575], [1.021, 2.878, 5.445], [1.15, 9.013, 8.605], [5.503, 2.817, 12.909], [6.149, 6.42, 9.289], [2.187, 6.271, 8.098], [1.597, 2.286, 10.712], [4.709, 3.568, 11.726], [5.723, 0.973, 8.385], [9.557, 8.384, 10.06], [2.525, 10.43, 10.286], [6.803, 7.678, 8.458], [1.872, 5.429, 5.632], [10.202, 9.527, 9.089], [5.679, 7.827, 7.289], [0.676, 3.896, 12.529], [5.149, 3.364, 6.358], [10.038, 2.383, 5.964], [9.385, 9.998, 7.808], [8.171, 4.303, 7.786], [5.798, 0.552, 6.803], [4.52, 2.601, 10.413], [9.48, 3.697, 8.534], [8.848, 3.365, 5.425], [8.942, 2.798, 16.946], [4.233, 8.568, 7.094], [8.119, 8.279, 10.81], [9.371, 3.202, 10.056], [7.244, 10.468, 6.424], [8.555, 5.945, 5.654], [9.135, 7.288, 6.374], [3.218, 3.767, 12.308], [5.521, 2.405, 9.153], [8.223, 7.359, 7.732], [0.26, 7.228, 6.551], [1.817, 6.752, 6.587], [8.934, 8.699, 5.572], [6.965, 10.616, 15.542], [0.564, 1.664, 24.135], [4.18, 5.083, 20.457], [3.159, 3.414, 23.05], [9.898, 9.526, 17.429], [8.407, 6.914, 23.027], [1.077, 3.167, 16.517], [2.042, 5.163, 22.755], [5.416, 6.547, 19.46], [7.287, 5.165, 22.742], [2.735, 9.74, 17.494], [4.53, 3.418, 24.524], [6.972, 10.408, 24.56], [5.824, 1.662, 24.146], [8.186, 0.526, 20.789], [3.16, 6.916, 23.048], [4.518, 6.234, 17.502], [8.405, 10.414, 23.026], [1.716, 3.412, 24.572], [3.89, 6.461, 15.667], [9.474, 1.875, 14.05], [8.462, 6.701, 20.682], [5.824, 5.164, 24.144], [9.774, 3.414, 24.502], [0.568, 5.161, 24.137], [0.971, 8.592, 18.267], [5.158, 1.154, 19.946], [0.836, 0.316, 12.374], [4.569, 1.67, 22.565], [4.569, 8.664, 22.564], [6.973, 6.914, 24.558], [1.715, 6.914, 24.564], [3.207, 10.1, 20.873], [7.288, 8.663, 22.74], [9.816, 1.667, 22.546], [7.908, 8.889, 18.017], [7.017, 3.669, 15.181], [9.817, 8.668, 22.547], [7.989, 7.208, 14.486], [6.173, 9.198, 15.492], [5.826, 8.661, 24.142], [7.301, 7.186, 19.167], [6.972, 3.415, 24.56], [0.568, 8.665, 24.135], [2.601, 1.202, 18.299], [3.157, 10.417, 23.047], [4.528, 10.417, 24.519], [3.124, 5.298, 18.676], [1.714, 10.414, 24.568], [0.647, 1.899, 17.998], [0.83, 6.284, 20.48], [3.01, 1.467, 20.243], [3.151, 3.373, 20.895], [9.775, 6.915, 24.502], [4.528, 6.916, 24.524], [8.505, 3.272, 20.954], [4.373, 8.547, 20.206], [1.625, 5.452, 14.777], [1.986, 10.0, 14.194], [5.834, 4.018, 20.447], [9.719, 5.133, 19.976], [8.405, 3.415, 23.027], [6.552, 2.296, 20.786], [2.041, 1.666, 22.752], [9.816, 5.162, 22.549], [3.331, 7.802, 18.28], [2.043, 8.668, 22.754], [4.567, 5.169, 22.564], [0.828, 0.166, 16.616], [9.772, 10.42, 24.501], [7.288, 1.663, 22.749], [-0.118, 9.344, 14.122], [6.45, 10.557, 18.712], [0.222, 5.785, 18.19], [7.049, 0.895, 14.117], [7.251, 2.061, 18.914], [3.246, 9.255, 12.872], [3.259, 10.028, 15.684], [7.324, 3.551, 17.328], [9.646, 0.637, 18.594], [0.964, 1.328, 20.247], [9.555, 7.626, 16.359], [5.584, 4.31, 17.504], [-0.136, 6.733, 12.827], [9.747, 4.706, 14.83], [8.097, 5.246, 18.57], [0.718, 3.391, 14.573], [3.219, 6.654, 13.059], [6.482, 6.902, 17.097], [1.791, 1.785, 14.309], [3.39, 6.938, 20.941], [9.186, 0.173, 13.173], [7.473, 8.017, 16.019], [9.627, 1.68, 20.47], [8.257, 9.189, 12.161], [6.335, 8.887, 20.035], [7.133, 2.796, 13.668], [10.08, 6.901, 14.574], [1.53, 6.682, 18.914], [8.501, 10.017, 15.717], [-0.203, 3.24, 19.295]]}, "run_times": ["melt and quench of 2 cells with the learned potential PET-MAD, 64 runs (172 atoms): 2,239 to 7,518 s each on 4 vCPUs (AMD EPYC, Intel Xeon).", "r²SCAN relaxation, 127 runs (172 atoms): 419 to 7,161 s each on 16 vCPUs (AMD EPYC, Intel Xeon).", "HSE06 single point, 3 runs (172 atoms): 728 to 854 s each on 16 vCPUs (AMD EPYC)."]}